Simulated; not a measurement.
{"formula": "Mn3FeO8", "space_group": "R-3m", "property": "band gap and magnetic moments under pressure", "method": {"name": "r²SCAN+U+rVV10 (U = 1.7 eV on Mn and 2.5 eV on Fe), from cells of slightly less and more volume with the shape and atoms relaxed, at 0 K", "program": "dft", "known_error": "In our tests of r²SCAN on nine mostly stiff crystals without moments, the gap's dE/d ln V was on average 1.0 eV from the measured one and its dE/dP 7 meV per GPa, though a soft crystal's error per GPa can be many times that, and those tests say nothing of a magnet's slopes."}, "notes": ["Its molecules, chains or layers are only weakly bound to one another, so the modulus, and any slope per GPa, is rough.", "The remaining notes are on the crystal's structure and ground state.", "In our tests on oxides, the gap in r²SCAN with a U missed measured ones by 0.5 eV on average, and was about as often too wide as too narrow.", "r²SCAN+U+rVV10 can choose the wrong magnetic order, or give one to a crystal that really has none."], "caution": "Some of these results are doubtful; see the notes after them.", "values": {"gap_slope_with_pressure_meV_per_GPa": -5.3, "gap_slope_with_log_volume_eV": 0.25, "least_direct_gap_slope_with_log_volume_eV": 1.73, "log_moment_slope_with_log_volume": 0.13, "hydrostatic_bulk_modulus_GPa": 46.1}, "structure": {"cell": {"a": 5.709, "c": 13.243}, "sites": [["Mn", "9d", 0.5, 0, 0.5], ["Fe", "3b", 0, 0, 0.5], ["O", "6c", 0, 0, 0.238], ["O", "18h", 0.1675, 0.8325, 0.0951]], "relaxed_in": "r²SCAN+U+rVV10 (U = 1.7 eV on Mn and 2.5 eV on Fe)", "starting_structure": "a calculated one from the Alexandria database"}, "ground_state": {"method": "r²SCAN+U+rVV10", "program": "dft", "energy_above_hull_meV_per_atom": 147, "band_gap_eV": 1.54, "magnetic_order": "ferromagnetic", "kind_of_order_is_decided_in_this_method": false}, "notes_on_the_results": {"notes": ["With 2% less and more volume (steps of 0.02 in ln V), and the shape and atoms relaxed, in the same magnetic order, the pressure changes by +1.04 and −0.80 GPa, which is a bulk modulus of 46.1 GPa. Each 1% of volume changes a by 0.06% and c by 0.89%.", "The r²SCAN+U+rVV10 gap changes by −5 meV when squeezed and by +5 meV when stretched, so dE/d ln V is 0.25 eV and dE/dP is −5.3 meV per GPa.", "The least direct gap changes by −35 meV when squeezed and by +34 meV when stretched, so its dE/d ln V is 1.73 eV and its dE/dP is −37.6 meV per GPa.", "The integral of the spin density's size, which is 1.02 μB per atom, changes by −0.26% when squeezed and by +0.25% when stretched, so d ln m/d ln V is 0.13. The net moment doesn't change.", "A slope of under 1 eV in the volume is within the method's error, so even its sign is unsure.", "The remaining notes are on the crystal's structure and ground state.", "Another structure of this formula, one from the Materials Project in space group P6_3mc, lies 32 meV per atom below the crystal.", "The magnetic order is undecided, since the lowest states are too close to rank with confidence.", "The gap depends on the order: in r²SCAN+U+rVV10 and on the same k-points, another state, with opposed spins and no net moment, has a gap that is 0.23 eV wider."]}, "run_times": {"this_property": ["r²SCAN+U+rVV10 relaxation in a fixed cell, 7 runs (12 atoms, 336 k-points, spin-polarised): from 22 s (1 step) to 50 s (3 steps) on 16 vCPUs, summing to 3.6 min.", "r²SCAN+U+rVV10 single point with band energies, 3 runs (12 atoms, 336 k-points, spin-polarised): from 16 s (bands at 64 k-points) to 27 s (bands at 79 k-points) on 16 vCPUs (Intel Xeon), summing to 61 s.", "Together these used 74 vCPU-minutes."]}}